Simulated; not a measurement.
{"formula": "V3Ga", "space_group": "Fm-3m", "property": "effective masses", "method": {"name": "r²SCAN without spin–orbit coupling or phonons, as the bare bands' conductivity masses, averaged over each edge's carriers at 300 K", "program": "The DFT code and BoltzTraP2 26.3.1", "known_error": "We have no test on magnets, whose masses depend strongly on the functional."}, "notes": ["The distance to the next band is the least at one k-point, among the states within 0.1 eV of the edge.", "The moments are held in their order, which a real crystal may have lost at 300 K. Another order, even of nearly the same energy, can halve or double a heavy mass.", "Coordinates of k are in the reciprocal axes of the conventional cell.", "The remaining notes are on the crystal's structure and ground state.", "r²SCAN can choose the wrong magnetic order, or give one to a crystal that really has none."], "caution": "Some of these results are doubtful; see the notes after them.", "structure": {"cell": {"a": 6.066}, "sites": [["V", "4a", 0, 0, 0], ["V", "8c", 0.25, 0.25, 0.25], ["Ga", "4b", 0.5, 0.5, 0.5]], "relaxed_in": "r²SCAN", "starting_structure": "a calculated one from the Open Quantum Materials Database"}, "values": {"electron_mass_mₑ": 0.36, "electron_density_of_states_mass_mₑ": 1.9, "effective_density_of_conduction_states_at_300_K_per_cm3": 6.4e+19, "conduction_bottom_at": "near k = (0.57, 0.57, 0)", "distance_to_the_next_conduction_band_of_its_spin_eV": 0.84, "hole_mass_mₑ": 0.56, "hole_density_of_states_mass_mₑ": 3.3, "effective_density_of_valence_states_at_300_K_per_cm3": 1.5e+20, "valence_top_at": "near k = (0.57, 0.57, 0)", "distance_to_the_next_valence_band_of_its_spin_eV": 0.42}, "ground_state": {"method": "r²SCAN", "program": "dft", "energy_above_hull_meV_per_atom": 0, "magnetic_order": "antiferromagnetic"}, "notes_on_the_results": {"notes": ["The gap of these bands, 0.28 eV, is well under HSE06's, 0.79, but HSE06 can overstate the gaps of such compounds, so either may be the nearer.", "The real crystal may be a metal, without these band edges.", "The remaining notes are on the crystal's structure and ground state.", "Calculated moments can open a gap as narrow as this crystal's in one that is really a metal, as r²SCAN's do in TaSe₂, though a real gap may also be wider."]}, "run_times": {"this_property": ["r²SCAN single point with band energies, 7 runs (4 atoms, 9×9×9 k-mesh, spin-polarised): from 8 s (bands at 1 k-point) to 34 s (bands at 320 k-points) on 4 vCPUs (Intel Xeon), summing to 2.1 min.", "BoltzTraP2, band interpolation and Boltzmann transport (4 atoms, 6 bands, 684 irreducible k-points): 46 s on 4 vCPUs (AMD EPYC).", "Together these used 12 vCPU-minutes."]}}